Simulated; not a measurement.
{"formula": "Hf4S", "space_group": "P2/c", "property": "plasma frequency and Fermi velocity", "method": {"name": "r²SCAN", "program": "The DFT code and BoltzTraP2 26.3.1", "known_error": "In our tests on 28 metals, its plasma frequencies missed the measured ones by 13% in the median and were mostly too high, most of all in the magnets Fe and FeSn, at 1.7 and 2.6 times the measured."}, "notes": ["BoltzTraP2 interpolated the bands from 730 irreducible k-points. The sums over the Fermi surface are at 300 K, without spin–orbit coupling. The plasma frequency is Drude's, unscreened. All electrons are taken to have one mean free path λ, which isn't calculated. Correlations that make electrons heavier are left out."], "values": {"plasma_frequency_eV": 2.58, "rms_fermi_velocity_1e5_m_per_s": 3.2, "resistivity_times_mean_free_path_1e-16_ohm_m2": 25.0, "lowest_plasma_frequency_eV": 2.36, "highest_plasma_frequency_eV": 2.9, "resistivity_times_mean_free_path_along_best_axis_1e-16_ohm_m2": 19.5, "resistivity_times_mean_free_path_along_worst_axis_1e-16_ohm_m2": 29.4}, "structure": {"cell": {"a": 5.532, "b": 6.617, "c": 5.776, "beta": 90.07}, "sites": [["Hf", "4g", 0.2785, 0.1124, 0.4148], ["Hf", "4g", 0.2872, 0.3667, 0.9151], ["S", "2e", 0, 0.3739, 0.25]], "relaxed_in": "r²SCAN", "starting_structure": "a calculated one from the Alexandria database"}, "ground_state": {"method": "r²SCAN", "program": "dft", "energy_above_hull_meV_per_atom": 77, "magnetic_order": "none"}, "notes_on_the_results": {"notes": ["The plasma frequency is 2.90 eV at 6° from a, 2.43 at 6° from the normal to the ab plane and 2.36 along b, with a root mean square of 2.58. On their own k-mesh, these sums have 0.52 states per eV and atom at the Fermi level.", "The resistivity times λ is 19.5 × 10⁻¹⁶ Ω m² at 8° from a, 28.7 at 8° from the normal to the ab plane and 29.4 along b, with a harmonic mean of 25.0."]}, "run_times": {"this_property": ["r²SCAN single point with band energies, 3 runs (10 atoms, 200 k-points): from 58 s (bands at 288 k-points) to 2.3 min (bands at 730 k-points) on 4 vCPUs (Intel Xeon), summing to 4.2 min.", "r²SCAN single point with band energies (10 atoms, 200 k-points, bands at 320 k-points): 35 s on 16 vCPUs (AMD EPYC).", "r²SCAN single point with band energies (10 atoms, 200 k-points, bands at 320 k-points): 3 s on one H100 GPU.", "BoltzTraP2, band interpolation and Boltzmann transport, 3 runs (10 atoms, 6 bands): from 2 s (102 irreducible k-points) to 4 s (730 irreducible k-points) on 4 vCPUs (AMD EPYC), summing to 8 s.", "Together these used 27 vCPU-minutes and 3 s of an H100."]}}